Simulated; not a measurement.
{"formula": "Y11Sn10", "space_group": "I4/mmm", "property": "Bader charges", "method": {"name": "r²SCAN, with Bader's analysis of the density", "program": "our DFT code", "known_error": "In our tests on over 100 crystals, our DFT code's and VASP's mean charges of an element differed by 0.01 e in the median, and by about 0.3 e at most, in perchlorates, where our DFT code's match a calculation with all the electrons."}, "notes": ["Sites are numbered by element in the order of the structure's list, and are given only where an element's atoms differ by 0.05 e or more.", "A Bader charge is not an oxidation state: in a salt it's usually smaller, and in an alloy it also counts how the atoms share the space.", "Our own script averages the atoms' charges, and gives any maximum of the density on a bond between two like atoms of a non-metal or metalloid to those atoms.", "Electrons between the atoms, as in an electride, count as an atom's unless the density has a maximum there.", "The values leave out spin–orbit coupling."], "structure": {"cell": {"a": 11.625, "c": 17.149}, "sites": [["Y", "4e", 0, 0, 0.3366], ["Y", "8h", 0.175, 0.175, 0], ["Y", "16n", 0, 0.2517, 0.1891], ["Y", "16n", 0, 0.3296, 0.3986], ["Sn", "4d", 0, 0.5, 0.25], ["Sn", "4e", 0, 0, 0.1148], ["Sn", "8h", 0.3721, 0.3721, 0], ["Sn", "8i", 0.3554, 0, 0], ["Sn", "16m", 0.2062, 0.2062, 0.3231]], "relaxed_in": "r²SCAN", "starting_structure": "a calculated one from the Materials Project"}, "values": {"mean_charges_e": {"Y": 1.55, "Sn": -1.7}, "charges_of_unlike_sites_e": {"Y1": 1.52, "Y2": 1.58, "Y3": 1.57, "Y4": 1.51, "Sn1": -2.13, "Sn2": -2.2, "Sn3": -1.01, "Sn4": -2.03, "Sn5": -1.65}, "mean_basin_volumes_Å3": {"Y": 18.1, "Sn": 38.0}}, "ground_state": {"method": "r²SCAN", "program": "our DFT code", "energy_above_hull_meV_per_atom": 5, "magnetic_order": "none"}, "run_times": {"this_property": ["Our DFT code, r²SCAN single point with Bader charges (42 atoms, 75 k-points): 38 s on 16 vCPUs (AMD EPYC)."]}}